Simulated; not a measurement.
{"formula": "La5Fe3Al2", "space_group": "I2_13", "property": "magnetic ground state among collinear orders", "method": {"name": "r²SCAN", "program": "dft", "known_error": "On metals of V to Ni other than oxides and halides in our tests, it told rightly whether a magnet has a net moment or is an antiferromagnet in 82 of 96, made strong magnets' net moments 14% too large on average, and gave moments to 13 of 22 that have no magnetic order. Its competing phases and elements may have used any of our builds. Put on one zero, their energies agreed within 0.13 meV per atom in nine of ten, but about one magnetic run in fifty ended in another state."}, "notes": ["The moments are spins alone, and a site's is that within a sphere whose radius is about 0.4 of its atom's shortest bond.", "A label such as La1 counts that element's sites, in the structure's order.", "r²SCAN puts the magnetic metals Cr, Fe and Co too low in energy beside many of their compounds, so one that has been made can seem unstable, most of all where that element is among its competing phases.", "Plain r²SCAN's moments in the antiferromagnetic metals that we tested were about right where the measured ones are large, but 1 to 2 μB too high where those are about 2 μB or less. Plain r²SCAN also gives moments, small or large, to many metals that have no magnetic order."], "caution": "Some of these results are doubtful; see the notes after them.", "values": {"magnetic_order": "antiferromagnetic", "kind_of_order_is_decided_in_this_method": true, "net_moment_μB_per_formula_unit": 0.0, "site_moments_μB": {"La1": [0.27, -0.27, 0.11, -0.11], "La2": {"from": -0.2, "to": 0.2}, "Fe": [2.35, -2.35, 2.26, -2.26, 2.2, -2.2]}, "list_of_orders": [{"order": "the ground state's order (spins opposed in 2/3 of the Fe–Fe pairs at 4.49 Å, 1/3 at 4.88 Å and 1/3 at 5.44 Å)", "energy_meV_per_magnetic_atom": -60}, {"order": "spins opposed in 2/3 of the Fe–Fe pairs at 4.49 Å, 2/3 at 4.88 Å and none at 5.44 Å", "energy_meV_per_magnetic_atom": -51}, {"order": "spins opposed in half of the Fe–Fe pairs at 4.49 Å, half at 4.88 Å and none at 5.44 Å", "energy_meV_per_magnetic_atom": -47}, {"order": "spins opposed in 2/3 of the Fe–Fe pairs at 4.49 Å, 2/3 at 4.88 Å and 1/3 at 5.44 Å", "energy_meV_per_magnetic_atom": -45}, {"order": "parallel spins", "energy_meV_per_magnetic_atom": 0}]}, "structure": {"cell": {"a": 9.975}, "sites": [["La", "8a", 0.1035, 0.1035, 0.1035], ["La", "12b", 0.44, 0, 0.25], ["Fe", "12b", 0.8577, 0, 0.25], ["Al", "8a", 0.2932, 0.2932, 0.2932]], "relaxed_in": "r²SCAN", "starting_structure": "a guess, made by putting other elements into another crystal's structure, and relaxing or resizing it with learned potentials"}, "ground_state": {"method": "r²SCAN", "program": "dft", "energy_above_hull_meV_per_atom": 214}, "notes_on_the_results": {"notes": ["By their coarse meshes of k-points, the list's energies can be several meV off.", "Spins are opposed in 2/3 of the Fe–Fe pairs at 4.48 Å and in 1/3 at 4.85 Å.", "This is the lowest state found from 18 collinear starts. The list's distances and energies, per Fe, are from rougher runs with fewer k-points, on the structure relaxed from parallel spins. With the two compared states relaxed and with the full k-points, this state lies 68 meV per Fe below parallel spins. The list leaves out further states, from −28 up.", "By our own fit to the orders' energies, the Fe–Fe pairs at 4.49 Å favour opposed spins, yet this order has 1/3 of them parallel. So a non-collinear order, which this search leaves out, is likely to be lower.", "In its magnetic order, a distortion strains the crystal by up to 0.8% and shifts atoms by up to 0.05 Å, which is averaged out in the structure that is given."]}}